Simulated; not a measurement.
{"formula": "Cs2CaPuO6", "space_group": "Fm-3m", "property": "spin–orbit splittings at the band edges", "method": {"name": "r²SCAN with spin–orbit coupling", "program": "dft", "known_error": "In our tests on 11 semiconductors with no atom heavier than tellurium, r²SCAN's split-off energies were typically 5% under the measured ones (in Carrier and Wei, arXiv:cond-mat/0403409), while its gaps are usually too narrow, and its spin splittings have had only one test against measurement (Sakano et al., arXiv:1205.3005)."}, "notes": ["The bands, and so the gap, were made self-consistent with spin–orbit coupling, with no atom moved.", "The crystal has an inversion, which with time reversal keeps every level twofold, so no band's spins are split.", "The remaining notes are on the crystal's structure and ground state.", "The ground state's two gaps alone don't show whether spin–orbit coupling has inverted the bands.", "Where empty 5f levels set the gap, that in r²SCAN can be far narrower than a hybrid functional's, and we haven't tested it against measurement.", "With spin–orbit coupling a gap in r²SCAN is usually too narrow, unless the bands are inverted, so it needn't be nearer the real one than the gap without."], "caution": "Some of these results are doubtful; see the notes after them.", "structure": {"cell": {"a": 8.826}, "sites": [["Cs", "8c", 0.25, 0.25, 0.25], ["Ca", "4a", 0, 0, 0], ["Pu", "4b", 0.5, 0.5, 0.5], ["O", "24e", 0.2761, 0, 0]], "relaxed_in": "r²SCAN", "starting_structure": "a calculated one from the Alexandria database"}, "values": {"r²SCAN_gap_without_the_coupling_eV": 0.62, "r²SCAN_gap_with_the_coupling_eV": 0.3, "valence_top_at": "L", "conduction_bottom_at": "L", "valence_spin_splitting_meV": 0, "valence_spin_splitting_coefficient_α_eV_Å": 0, "conduction_spin_splitting_meV": 0, "conduction_spin_splitting_coefficient_α_eV_Å": 0}, "ground_state": {"method": "r²SCAN", "program": "dft", "energy_above_hull_meV_per_atom": 88, "magnetic_order": "none"}, "notes_on_the_results": {"notes": ["Without the coupling, the valence edge at W has three levels within 356 meV. With it, the second pair of levels there lies 166 meV lower than the first, and the third 620 meV lower. The closest fit to one threefold level has a split-off energy of 426 meV. That doesn't count as a value, since levels so far apart may be unrelated, and fit by chance.", "Without the coupling, the conduction edge isn't a threefold level that lies clear of the other bands, so it gets no split-off energy."]}, "run_times": {"this_property": ["r²SCAN+SOC single point with band energies (10 atoms, 5×5×5 k-mesh, with a search for the band edges over many further k-points): 31 s on 16 vCPUs (Intel Xeon)."]}}